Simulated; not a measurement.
{"formula": "FeRh2Pt8", "space_group": "C2/m", "property": "magnetic ground state among collinear orders", "method": {"name": "r²SCAN", "program": "dft", "known_error": "On metals of V to Ni other than oxides and halides in our tests, it told rightly whether a magnet has a net moment or is an antiferromagnet in 82 of 96, made strong magnets' net moments 14% too large on average, and gave moments to 13 of 22 that have no magnetic order. Its competing phases and elements may have used any of our builds. Put on one zero, their energies agreed within 0.13 meV per atom in nine of ten, but about one magnetic run in fifty ended in another state."}, "notes": ["The moments are spins alone, and a site's is that within a sphere whose radius is about 0.4 of its atom's shortest bond.", "A label such as Pt1 counts that element's sites, in the structure's order.", "The values with spin–orbit coupling rest on a further run, with no atom moved and the spins started along c. All the others leave it out.", "The polarisation is averaged over about 0.1 eV.", "Moments that are too large can reverse the polarisation's sign, as they do in iron.", "r²SCAN puts the magnetic metals Cr, Fe and Co too low in energy beside many of their compounds, so one that has been made can seem unstable, most of all where that element is among its competing phases.", "In our tests r²SCAN made most magnetic metals' net moments too large, a few by over half. A weak moment can be several times too large, and even a large one may not be real.", "The magnetic orders were compared without spin–orbit coupling, which is strong on Rh, and can change which is lowest."], "caution": "Some of these results are doubtful; see the notes after them.", "values": {"magnetic_order": "ferromagnetic", "kind_of_order_is_decided_in_this_method": true, "net_moment_μB_per_formula_unit": 7.46, "magnetisation_T": 0.53, "site_moments_μB": {"Fe": 3.54, "Rh": 0.76, "Pt1": 0.36, "Pt2": 0.3, "Pt3": 0.35, "Pt4": 0.3}, "spin_polarisation_at_fermi_level_percent": 8, "with_spin_orbit": {"sizes_of_spin_moments_μB": {"Fe": 3.51, "Rh": 0.66, "Pt": 0.28}, "net_spin_moment_μB_per_formula_unit": 6.88}, "without_it_on_the_same_k_points": {"sizes_of_spin_moments_μB": {"Fe": 3.54, "Rh": 0.75, "Pt": 0.33}, "net_spin_moment_μB_per_formula_unit": 7.4}, "list_of_orders": [{"order": "parallel spins", "energy_meV_per_magnetic_atom": 0}, {"order": "spins opposed in none of the Fe–Fe pairs at 3.90 Å, none at 6.18 Å and 1/4 at 7.30 Å", "energy_meV_per_magnetic_atom": 36}, {"order": "spins opposed in none of the Fe–Fe pairs at 3.90 Å, none at 6.18 Å and half at 7.30 Å", "energy_meV_per_magnetic_atom": 76}, {"order": "spins opposed in none of the Fe–Fe pairs at 3.90 Å, all at 6.18 Å and half at 7.30 Å", "energy_meV_per_magnetic_atom": 80}, {"order": "spins opposed in all of the Fe–Fe pairs at 3.90 Å, none at 6.18 Å and 3/4 at 7.30 Å", "energy_meV_per_magnetic_atom": 120}]}, "structure": {"cell": {"a": 14.056, "b": 3.898, "c": 6.175, "beta": 105.4}, "sites": [["Fe", "2a", 0, 0, 0], ["Rh", "4i", 0.2763, 0, 0.3697], ["Pt", "4i", 0.0921, 0, 0.4435], ["Pt", "4i", 0.1809, 0, 0.9136], ["Pt", "4i", 0.3654, 0, 0.8197], ["Pt", "4i", 0.4544, 0, 0.27]], "relaxed_in": "r²SCAN", "starting_structure": "a calculated one from the Alexandria database"}, "ground_state": {"method": "r²SCAN", "program": "dft", "energy_above_hull_meV_per_atom": 15}, "notes_on_the_results": {"notes": ["By their coarse meshes of k-points, the list's energies can be several meV off.", "This is the lowest state found from nine collinear starts. The list's distances and energies, per Fe, are from rougher runs with fewer k-points, on the structure relaxed from parallel spins. With the two compared states relaxed and with the full k-points, the best other state of short period (spins opposed in none of the pairs at 3.90 Å, none at 6.18 Å and half at 7.30 Å) lies 71 meV per Fe higher. An order that turns over less often, as with two layers up and two down, or unevenly, as with one spin in four, lies closer to parallel spins, at +31 meV per Fe with the full k-points, but isn't counted as the best other state. The list leaves out further states, from +85 up."]}}